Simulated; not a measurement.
{"formula": "Ca2Sc2Sb2P", "space_group": "I4/mmm", "property": "Mössbauer parameters", "of": {"nucleus": "121Sb"}, "method": {"name": "r²SCAN+rVV10", "program": "dft", "known_error": "In our tests its isomer shifts missed 16 measured ones by 0.5 mm/s on average, and its quadrupole couplings missed 83 measured ones of various elements, three of them Sb's, by 10% in the median."}, "notes": ["The parameters are for atoms at rest. Velocities are for the γ ray of 37.13 keV. The coupling is eQVzz, for the ground level's tabulated quadrupole moment Q of −543 mb (Stone, IAEA, INDC(NDS)-0833, 2021).", "The isomer shift is against InSb, from the density at the nucleus by a straight line that is fitted to the measured shifts of 16 sites. In our tests that line put InSb itself at +0.47 mm/s, and not at zero. How well it ranks similar crystals hasn't been tested.", "Spin–orbit coupling is left out, which can move the gradients at and beside Sb. In our tests it moved some heavy elements' by next to nothing, and Bi's in Bi₂Se₃ by over half."], "values": {"sites": {"Sb": {"isomer_shift_mm_per_s": 1.38, "quadrupole_coupling_mm_per_s": 2.79, "Vzz_1e21_V_per_m2": -6.37, "asymmetry": 0, "Vzz_axis": "along c (towards a neighbouring Ca)"}}}, "structure": {"cell": {"a": 4.862, "c": 16.007}, "sites": [["Ca", "4e", 0, 0, 0.1732], ["Sc", "4c", 0, 0.5, 0], ["Sb", "4e", 0, 0, 0.3704], ["P", "2a", 0, 0, 0]], "relaxed_in": "r²SCAN+rVV10", "starting_structure": "a calculated one from the Alexandria database"}, "ground_state": {"method": "r²SCAN+rVV10", "program": "dft", "energy_above_hull_meV_per_atom": 98, "magnetic_order": "none"}, "notes_on_the_results": {"notes": ["By Löwdin's projections, Sb's valence shell holds 1.62 s and 4.22 p electrons, of which the p orbital along the axis of Vzz holds 1.43 electrons, and the two across it 1.40 each on average. These counts move charge from anions to cations, so they compare only between sites with like neighbours, and to about 0.03 electron. In our tests an imbalance of under 0.2 electron followed the gradient poorly. In a few test crystals an s electron was worth about −19 mm/s of shift, and a p electron +1."]}, "run_times": {"this_property": ["r²SCAN+rVV10 single point with electric field gradients, 2 runs (7 atoms): 11 s (2,304 k-points) and 11 s (1,125 k-points) on 16 vCPUs (AMD EPYC).", "r²SCAN+rVV10 single point (7 atoms, 512 k-points): 27 s on 4 vCPUs (AMD EPYC).", "Together these used 7.7 vCPU-minutes."]}}